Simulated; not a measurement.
{"formula": "IrZn2Ga", "space_group": "P6_3/mmc", "property": "optical response and colour of a metal", "method": {"name": "r²SCAN", "program": "dft", "known_error": "In our tests on 21 metals, its reflectance near 633 nm missed the measured one by 4 percentage points in the median, but by 19 to 28 in copper, TiN and AuAl₂, and in an earlier test by 38 in VN."}, "notes": ["The spectrum is that of independent particles, without local fields or spin–orbit coupling. The free electrons' damping isn't calculated, but taken as 0.1 eV. The transitions between bands are smeared by 0.1 eV, and their lifetimes, which would smooth peaks and dips, are left out.", "A reflectance is a flat surface's at normal incidence, and the colour is that of its mirror reflection in daylight. They and ε are means over polarisations. The film is free-standing and has that mean ε, and the sunlight is AM1.5G. The sphere is far smaller than the wavelength, and a value for a range is a mean over photon energy. The dip is the lowest clear local minimum from 390 to 750 nm, and its place is only rough.", "The lowest plasmon is taken as the first energy at which ε₁ rises through zero with an ε₂ under 2, or under 5 if that zero is sharp. The strongest peak of energy loss can lie far higher. Over 8 eV ε₁ often grazes zero, so the plasmon can be many eV wide, and another zero could have counted. Its energy hasn't been tested against measurement."], "structure": {"cell": {"a": 4.205, "c": 8.02}, "sites": [["Ir", "2c", "1/3", "2/3", 0.25], ["Zn", "4f", "1/3", "2/3", 0.5742], ["Ga", "2b", 0, 0, 0.25]], "relaxed_in": "r²SCAN", "starting_structure": "a calculated one from the Alexandria database"}, "values": {"unscreened_plasma_energy_of_free_electrons_eV": 5.82, "least_unscreened_plasma_energy_over_polarisations_eV": 4.79, "polarisation_of_plasmon_and_onset": "across c", "lowest_plasmon_eV": 16.55, "interband_onset_eV": null, "reflectance_percent": {"450 nm": 45, "550 nm": 44, "633 nm": 41, "650 nm": 40}, "permittivity_at_633_nm": {"ε1": 1.6, "ε2": 12}, "dip_in_reflectance": {"wavelength_nm": 670, "reflectance_percent": 39}, "interband_ε2": {"0.5 eV": 53, "0.75 eV": 36, "1 eV": 23, "1.25 eV": 14, "1.5 eV": 8.8, "2 eV": 12, "3 eV": 11, "5 eV": 6.7}, "colour_CIELAB": {"L*": 72, "a*": -2, "b*": -1, "C*": 2}, "sunlight_absorbed_by_an_opaque_piece_percent": 40, "daylight_through_a_10_nm_film_percent": 32, "width_of_hyperbolic_range_eV": 0.0, "absorption_of_a_small_sphere_in_water_um2_per_um3": {"400 to 700 nm": 17, "700 to 1350 nm": 9.7}, "mean_interband_ε2_from_800_to_2500_nm": 25}, "ground_state": {"method": "r²SCAN", "program": "dft", "energy_above_hull_meV_per_atom": 28, "magnetic_order": "none"}, "notes_on_the_results": {"notes": ["The free electrons' plasma energy is 5.82 eV (6.3 across c and 4.8 along c). The plasmon is given for light polarised across c, where the crystal conducts best. That polarisation's ε₁ first rises through zero at 1.82 eV, but with an ε₂ of 13 that is too damped to count as a plasmon. The lowest zero that is sharp, or has little loss, is the plasmon at 16.55 eV. By axis, the lowest plasmons are: none under 8 eV (a zero at 1.82 eV is too damped) across c and 1.79 eV along c.", "Up to 8 eV, the mean ε₂ of the transitions between bands has local peaks of 14 at 2.3 eV and 9.8 at 6.3 eV. For light polarised across c, the ε₂ of the transitions between bands is already over 1 at 0.3 eV, the lowest energy that is looked at, so no onset is given. A clear window, in which it stays under 1 just above the plasmon, is looked for only where the plasmon lies under 5 eV.", "At 633 nm, by axis, ε is 0.88 + 16i across c and 2.9 + 5.7i along c. Depending on the polarisation, it reflects 49% across c and 26% along c, a contrast of 23 points.", "Between 0.5 and 5 eV, a small sphere of it in water absorbs with its most prominent peak at 4.49 eV, where its cross-section for each volume is 57 μm² per μm³ and ε is −1.2 + 6.3i for the polarisation that absorbs most. The sphere's plasmon needs ε₁ near −3.5 and a small ε₂.", "From 2.32 eV to 4.69 eV, ε₁ is negative for one polarisation and positive for another, and that is the widest of several such stretches. But to count as hyperbolic it has to be larger in size than ε₂ in both, and no such range is 0.05 eV wide. Within that stretch it comes nearest at 3.32 eV, where ε is −2.8 + 11i across c and 6.4 + 11i along c."]}, "run_times": {"this_property": ["r²SCAN single point with independent-particle optics (8 atoms, 600 k-points, 104 bands, k·p interpolation between the k-points): 76 s on 4 vCPUs (AMD EPYC)."]}}